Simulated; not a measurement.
{"formula": "K2UO4", "space_group": "I4/mmm", "property": "point defect", "of": {"defect": "Ta on U's site"}, "method": {"name": "HSE06 supercell at one k-point, with the atoms held where r²SCAN left them after a search in PBEsol, and corrected for its size", "program": "VASP 6.6.1, with our DFT code for the band gap and the permittivities, and pydefect 0.10.1 for the correction", "known_error": "Only two deep acceptors' levels were checked, which were 0.06 and 0.13 eV deeper than measured; it binds localised holes less deeply than our study in r²SCAN, by up to 2 eV in the widest gaps."}, "notes": ["Charges from +1 to −1 were calculated, in a supercell of 49 atoms whose images lie 9.5 Å apart. There, at one mean-value k-point, away from Γ, VASP relaxed twelve defect structures with PBEsol, and then, with r²SCAN, the best at each charge that the defect held. A relaxation stops, often at its first step in the second functional, once it is predicted to gain under 4 meV more in the first or 8 meV in the second, and that gain is counted. One that runs out of steps may have up to 50 meV left. The size correction (after Kumagai and Oba) uses a static permittivity of 6.1 to 14.8 by axis.", "Where Ta has a partly filled d or f shell, its levels are less sure, since its structures and spins come from semilocal functionals, and a hybrid too can misplace such a shell. Much of the conduction-band bottom lies on U, whose 5f levels r²SCAN misplaces, so the defect's levels are less sure than usual.", "This Ta has no valence electron left to give once the defect's charge is −1, so at +1 the further holes are on the host's atoms. Only the nearest neighbours are listed, so longer bonds may be left out.", "The remaining notes are on the crystal's structure and ground state.", "Where empty 5f levels set the gap, that in r²SCAN can be far narrower than a hybrid functional's, and we haven't tested it against measurement.", "With spin–orbit coupling a gap in r²SCAN is usually too narrow, so it needn't be nearer the real one than the gap without."], "caution": "Some of these results are doubtful; see the notes after them.", "values": {"host_band_gap_eV": 3.92, "stable_charges": [1, 0, -1], "transition_levels": [{"charges": "+1/0", "above_valence_band_eV": 1.56, "below_conduction_band_eV": 2.36}, {"charges": "0/-1", "above_valence_band_eV": 1.57, "below_conduction_band_eV": 2.34}]}, "structure": {"cell": {"a": 4.34, "c": 13.2}, "sites": [["K", "4e", 0, 0, 0.3491], ["U", "2a", 0, 0, 0], ["O", "4c", 0, 0.5, 0], ["O", "4e", 0, 0, 0.146]], "relaxed_in": "r²SCAN", "starting_structure": "a measured one from the Crystallography Open Database"}, "ground_state": {"method": "r²SCAN", "program": "our DFT code", "energy_above_hull_meV_per_atom": 0, "magnetic_order": "none"}, "notes_on_the_results": {"notes": ["VASP then ran HSE06 on four of the defect's structures and on the perfect cell, with the atoms held. Those are the states that were stable in r²SCAN or might become so, with any other spin that lay lowest in PBEsol but that neither of the two could hold, and the hybrid hasn't tested any other charge. The valence-band top is the perfect cell's highest level, moved by r²SCAN's step from its k-point to the true top, and the gap of 3.9 eV is HSE06's by our DFT code. These values leave out spin–orbit coupling, which narrows the ground state's gap by 0.57 eV.", "As the Fermi level rises through the gap, the defect's charge goes from +1 to 0, then −1. (+1/0) lies 1.56 eV above the valence-band top and 2.36 eV below the conduction-band bottom. (0/−1) lies 1.57 eV above the valence-band top and 2.34 eV below the conduction-band bottom.", "Counting from the valence-band top, the study from r²SCAN's energies, in the same gap, has (+1/0) unsettled at 1.18 eV; (0/−1) at 1.55 eV. That study's energy at a charge of 0 isn't plain r²SCAN's, whose self-interaction tends to spread a carrier. The trapped hole's energy is taken from its orbital, as calculated in the same structure without that carrier.", "At a charge of −1, it has 6 O at 1.94 to 2.08 Å, where U had 6 O at 1.93 to 2.17 Å. At a charge of 0, with one unpaired electron and 81% of the atoms' spin on one O, it has 6 O at 1.85 to 2.15 Å, where U had 6 O at 1.93 to 2.17 Å. At a charge of +1, it has 6 O at 1.83 to 2.18 Å, where U had 6 O at 1.93 to 2.17 Å, and one O atom has moved 1.2 Å off its site, and two O have formed a bond of 1.51 Å.", "At a charge of 0, HSE06 leaves a force of 1.1 eV/Å, net of any in the perfect cell, on an atom, so that state might gain up to some tenths of an eV by relaxing. With self-interaction taken out, the study in r²SCAN traps a hole 1.55 eV from the valence-band top, at a charge of 0. Methods can differ by half an eV or more on such a carrier, even on one structure.", "The charge 0 is stable by only 0.01 eV, which is within this method's error, so it may not be stable at all. HSE06 often makes so wide a gap too narrow, by a few tenths of an eV or, in the widest, by over 2 eV, so levels may lie further from one edge or both than is given, and one just inside the true gap may be missed."]}, "run_times": {"this_property": ["Our DFT code, r²SCAN single point (7 atoms, 72 k-points): 5 s on 4 vCPUs (AMD EPYC).", "Our DFT code, HSE06 single point (7 atoms, 72 k-points): 16 s on 16 vCPUs (AMD EPYC).", "Our DFT code, r²SCAN single point with band energies (7 atoms, 147 k-points, bands at 4 k-points): 8 s on 4 vCPUs (AMD EPYC).", "Our DFT code, r²SCAN DFPT Γ-point phonons, permittivity and Born charges with their ground state (7 atoms, 147 k-points, 256-point k-mesh for the field's response in a reduced basis, 576-point k-mesh for the sum of the electric susceptibility): 1.9 min on 16 vCPUs (AMD EPYC).", "pydefect, finite-size charge corrections, 21 runs: 2 to 3 s each on 4 vCPUs, summing to 48 s.", "Its runs, timed or not, include those on the perfect crystal, and the semilocal search for the defect's structures."]}}